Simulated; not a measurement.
{"formula": "RbTlMo2O8", "space_group": "P-3m1", "property": "Bader charges", "method": {"name": "r²SCAN, with Bader's analysis of the density", "program": "our DFT code", "known_error": "In our tests on over 100 crystals, our DFT code's and VASP's mean charges of an element differed by 0.01 e in the median, and by about 0.3 e at most, in perchlorates, where our DFT code's match a calculation with all the electrons."}, "notes": ["Sites are numbered by element in the order of the structure's list, and are given only where an element's atoms differ by 0.05 e or more.", "A Bader charge is not an oxidation state: in a salt it's usually smaller, and in an alloy it also counts how the atoms share the space.", "Our own script averages the atoms' charges, and gives any maximum of the density on a bond between two like atoms of a non-metal or metalloid to those atoms.", "The values leave out spin–orbit coupling.", "The remaining notes are on the crystal's structure and ground state.", "In a wide-gap oxide of Ti, V, Nb, Ta, Mo or W, the gap in r²SCAN is typically 0 to 15% below the measured edge of absorption, by our tests."], "structure": {"cell": {"a": 5.929, "c": 7.673}, "sites": [["Rb", "1a", 0, 0, 0], ["Tl", "1b", 0, 0, 0.5], ["Mo", "2d", "1/3", "2/3", 0.2482], ["O", "2d", "1/3", "2/3", 0.0243], ["O", "6i", 0.1686, 0.8314, 0.3201]], "relaxed_in": "r²SCAN", "starting_structure": "a calculated one from the Alexandria database"}, "values": {"mean_charges_e": {"Rb": 0.91, "Tl": 1.87, "Mo": 2.73, "O": -1.03}, "charges_of_unlike_sites_e": {"O1": -0.94, "O2": -1.06}, "mean_basin_volumes_Å3": {"Rb": 26.3, "Tl": 15.3, "Mo": 11.6, "O": 19.2}}, "ground_state": {"method": "r²SCAN", "program": "our DFT code", "energy_above_hull_meV_per_atom": 17, "magnetic_order": "none"}, "notes_on_the_results": {"notes": ["The basins leave out 6% of the cell, where the density is under 0.001 electrons per bohr³.", "The remaining notes are on the crystal's structure and ground state.", "The crystal lies 17 meV per atom above another structure of this formula, one built by analogy with a form of RbYMo₂O₈, in space group Pbcn."]}, "run_times": {"this_property": ["Our DFT code, r²SCAN single point with Bader charges (12 atoms, 240 k-points): 11 s on 4 vCPUs (Intel Xeon)."]}}